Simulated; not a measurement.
{"material": "amorphous Be₀.₉Si₀.₁O₁.₁ on Si", "family": "amorphous insulators on silicon, germanium and other cubic channels", "design": {"channel": "Si", "host": "Be", "guest": "Si", "share": 0.1, "nitrogen": 0}, "what": "one cell of amorphous Be₀.₉Si₀.₁O₁.₁", "formula": "Be62O76Si7", "method": "Quenched from the melt with the learned potential PET-MAD, which also gave the vibrations, and relaxed with its cell in r²SCAN (our DFT code). The gap with vibrations is from one snapshot, so its difference from the gap at rest is noisy. A gap is at Γ. It passes over one filled level for every 20 anions, and up to as many empty ones that are spread over fewer than ten atoms. The optical permittivity is from r²SCAN in VASP.", "check_against_measurements": {"summary": "This method failed its check, against internal photoemission from one group on 12 channels and photoemission from seven groups on silicon. Between channels, a change in the insulator's conduction edge over the channel's valence edge was 0.68 eV off (root mean square), where 0.5 was allowed and predicting no change gives 0.70. A change of insulator was 0.69 eV off for electrons, against 0.64, and 0.87 for holes, against 0.92. Without silica, both were about twice as far off as predicting no change. Against internal photoemission, the conduction edges of insulators other than silica lay 0.5 eV too low on silicon, on average, and 0.5 eV too high on germanium. Barriers for holes were 0.7 eV too high on average, and Al₂O₃'s and HfO₂'s on silicon 0.9 to 2.3 eV too high. Nine of the alloy channels weren't compared, SiGe among them. The channel's gap, which the barrier for electrons subtracts, is unchecked, as are the density, the permittivity and the bonds.", "properties": {}}, "caveats": ["By our own rule, a cell is partly crystallised if its cations' strongest Bragg peak is over half a perfect crystal's. Glassy ones have 0.15 to 0.4 of it, and some lie between.", "The hybrid's gaps of these glasses can miss those of real films by about 2 eV either way. Silica's is 9.9 eV against a measured 8.9 (Afanas'ev and Stesmans, 2000)."], "quench_ps": 15.3, "partly_crystallised": false, "density_g_cm3": 2.304, "optical_permittivity_zz": 2.523, "gap_ev": {"r2scan": 5.383, "hse06": 6.534, "dielectric_dependent_pbe0": 8.751, "dielectric_dependent_pbe0_with_vibrations": 8.589}, "cations": {"Be": {"anions_around": 3.516, "median_bond_angstrom": 1.598}, "Si": {"anions_around": 4.0, "median_bond_angstrom": 1.629}}, "largest_force_left_ev_angstrom": 0.041, "structure_from_learned_potential": {"lattice_angstrom": [[11.25, 0.0, 0.0], [0.0, 11.25, 0.0], [0.0, 0.0, 11.25]], "sites_fractional": [["Be", 0.8014, 0.7713, 0.917], ["Be", 0.9865, 0.445, 0.4282], ["O", 0.4659, 0.8635, 0.9521], ["O", 0.1918, 0.9182, 0.0349], ["O", 0.3868, 0.8975, 0.1762], ["O", 0.8256, 0.9788, 0.2918], ["O", 0.3114, 0.3504, 0.0074], ["O", 0.4263, 0.2613, 0.6735], ["Be", 0.167, 0.6916, 0.7932], ["O", 0.3444, 0.5958, 0.2554], ["O", 0.8525, 0.424, 0.4161], ["Be", 0.0939, 0.4555, 0.7966], ["O", 0.45, 0.0796, 0.336], ["Si", 0.619, 0.2086, 0.0315], ["O", 0.2983, 0.8136, 0.5904], ["O", 0.0508, 0.9543, 0.3445], ["O", 0.0469, 0.4727, 0.6699], ["Be", 0.5753, 0.4148, 0.4571], ["Be", 0.1481, 0.2443, 0.4429], ["Be", 0.4836, 0.8451, 0.0929], ["Si", 0.9218, 0.8866, 0.3356], ["O", 0.0793, 0.7779, 0.8747], ["Be", 0.3972, 0.9394, 0.3027], ["O", 0.1021, 0.5717, 0.8691], ["Be", 0.3847, 0.7587, 0.6881], ["O", 0.1, 0.5988, 0.2796], ["O", 0.1583, 0.341, 0.8377], ["O", 0.668, 0.6228, 0.7388], ["Be", 0.815, 0.7502, 0.551], ["Be", 0.0591, 0.7047, 0.1975], ["Be", 0.6039, 0.3602, 0.2259], ["Be", 0.6343, 0.3867, 0.9197], ["Be", 0.7556, 0.4074, 0.3224], ["O", 0.3079, 0.7084, 0.8034], ["Be", 0.8836, 0.7409, 0.1181], ["Be", 0.0441, 0.2706, 0.8513], ["O", 0.1681, 0.16, 0.0735], ["O", 0.6931, 0.8371, 0.8657], ["O", 0.0187, 0.5696, 0.4881], ["O", 0.8592, 0.0021, 0.8515], ["Si", 0.9495, 0.1713, 0.5888], ["Be", 0.1341, 0.4769, 0.5432], ["O", 0.8913, 0.8451, 0.4754], ["O", 0.6537, 0.4287, 0.5632], ["Be", 0.3962, 0.6524, 0.1438], ["Si", 0.6186, 0.8397, 0.4382], ["Be", 0.2051, 0.0459, 0.9886], ["Be", 0.9763, 0.0764, 0.8473], ["Be", 0.2364, 0.1751, 0.1922], ["Be", 0.4619, 0.3719, 0.7502], ["O", 0.4759, 0.4165, 0.1963], ["Be", 0.1251, 0.043, 0.7183], ["O", 0.6707, 0.7595, 0.5472], ["O", 0.467, 0.0355, 0.7964], ["Be", 0.2663, 0.834, 0.1184], ["Be", 0.8579, 0.0652, 0.1947], ["O", 0.2807, 0.951, 0.3917], ["Be", 0.3813, 0.7338, 0.9297], ["Be", 0.6678, 0.9959, 0.0761], ["Be", 0.4782, 0.1636, 0.2271], ["O", 0.3631, 0.4591, 0.798], ["Be", 0.3457, 0.0846, 0.8139], ["O", 0.1403, 0.7644, 0.4522], ["O", 0.6245, 0.883, 0.1295], ["Be", 0.5817, 0.7016, 0.6581], ["O", 0.2797, 0.1881, 0.4949], ["O", 0.0761, 0.9435, 0.6239], ["O", 0.3318, 0.0957, 0.9475], ["Be", 0.7201, 0.5311, 0.0937], ["O", 0.2604, 0.0954, 0.707], ["O", 0.6361, 0.3462, 0.3589], ["O", 0.8155, 0.4801, 0.686], ["O", 0.8758, 0.2913, 0.6059], ["Be", 0.1193, 0.8929, 0.9263], ["Be", 0.2885, 0.0953, 0.388], ["Be", 0.0313, 0.1658, 0.0825], ["Be", 0.1677, 0.865, 0.35], ["O", 0.6507, 0.9827, 0.4626], ["O", 0.3178, 0.7122, 0.0503], ["Be", 0.2239, 0.65, 0.2605], ["Be", 0.1433, 0.8287, 0.5935], ["O", 0.9388, 0.7731, 0.2483], ["Be", 0.9193, 0.3961, 0.704], ["O", 0.5244, 0.6981, 0.1442], ["Si", 0.0073, 0.6634, 0.9286], ["Be", 0.5331, 0.9657, 0.7019], ["Be", 0.8123, 0.6135, 0.7356], ["Be", 0.0503, 0.0988, 0.3243], ["O", 0.1061, 0.3741, 0.4516], ["Si", 0.3557, 0.1555, 0.6126], ["O", 0.5889, 0.4179, 0.7895], ["O", 0.604, 0.2097, 0.1767], ["Be", 0.7305, 0.0186, 0.5748], ["Be", 0.467, 0.0073, 0.9317], ["Be", 0.5182, 0.0346, 0.4489], ["Be", 0.5548, 0.7965, 0.8552], ["O", 0.4984, 0.6558, 0.8801], ["O", 0.8688, 0.8382, 0.0183], ["O", 0.5114, 0.823, 0.7144], ["Be", 0.3926, 0.5487, 0.5358], ["Be", 0.8634, 0.2711, 0.9214], ["Si", 0.6494, 0.7513, 0.184], ["O", 0.974, 0.1835, 0.9537], ["Be", 0.4218, 0.4917, 0.2998], ["O", 0.7253, 0.4363, 0.1893], ["Be", 0.305, 0.2134, 0.027], ["O", 0.0328, 0.1604, 0.4707], ["O", 0.4512, 0.6285, 0.6406], ["O", 0.5284, 0.3122, 0.9892], ["Be", 0.9558, 0.941, 0.5615], ["Be", 0.2206, 0.6835, 0.5534], ["O", 0.8846, 0.6884, 0.6431], ["O", 0.6719, 0.7706, 0.3248], ["O", 0.5793, 0.0714, 0.9997], ["O", 0.1846, 0.7849, 0.2273], ["O", 0.1068, 0.0152, 0.8625], ["Be", 0.8496, 0.9668, 0.9849], ["O", 0.4756, 0.8611, 0.4207], ["Be", 0.3589, 0.8994, 0.5011], ["O", 0.2553, 0.5537, 0.536], ["O", 0.6714, 0.9958, 0.6911], ["Be", 0.7914, 0.4052, 0.5469], ["Be", 0.0059, 0.6163, 0.6217], ["O", 0.3662, 0.1982, 0.1586], ["O", 0.7557, 0.6711, 0.1292], ["O", 0.1831, 0.1559, 0.3128], ["O", 0.122, 0.7011, 0.6585], ["Be", 0.6724, 0.4762, 0.6895], ["Be", 0.402, 0.5922, 0.7838], ["O", 0.9985, 0.6628, 0.0723], ["O", 0.8717, 0.6579, 0.8728], ["O", 0.732, 0.2666, 0.9586], ["O", 0.9741, 0.1366, 0.2037], ["O", 0.4586, 0.4849, 0.4337], ["O", 0.4402, 0.0369, 0.5668], ["O", 0.9324, 0.3515, 0.8354], ["Be", 0.7416, 0.9507, 0.7994], ["O", 0.674, 0.5109, 0.9686], ["Be", 0.4277, 0.3609, 0.0798], ["Be", 0.0752, 0.6513, 0.4012], ["Be", 0.6083, 0.5712, 0.8612], ["O", 0.0206, 0.1505, 0.7185], ["Be", 0.278, 0.3904, 0.8832], ["O", 0.8661, 0.05, 0.5741], ["O", 0.791, 0.0514, 0.0762]]}, "structure_after_r2scan": {"lattice_angstrom": [[11.252, -0.125, -0.005], [-0.125, 11.182, -0.199], [-0.005, -0.199, 11.299]], "sites_fractional": [["Be", 0.8019, 0.7699, 0.9215], ["Be", 0.9839, 0.4426, 0.4284], ["O", 0.4647, 0.8629, 0.9536], ["O", 0.1898, 0.9201, 0.0376], ["O", 0.3834, 0.8982, 0.1757], ["O", 0.8276, 0.979, 0.2942], ["O", 0.3167, 0.3495, 0.0066], ["O", 0.4291, 0.2598, 0.6735], ["Be", 0.1672, 0.6924, 0.7917], ["O", 0.3403, 0.5959, 0.2515], ["O", 0.8504, 0.4178, 0.4163], ["Be", 0.093, 0.4532, 0.7944], ["O", 0.477, 0.0715, 0.3274], ["Si", 0.622, 0.2111, 0.0257], ["O", 0.3011, 0.8154, 0.5915], ["O", 0.0509, 0.9529, 0.3453], ["O", 0.0466, 0.472, 0.6679], ["Be", 0.5733, 0.4185, 0.4518], ["Be", 0.1418, 0.245, 0.4472], ["Be", 0.4815, 0.8477, 0.0941], ["Si", 0.9199, 0.8851, 0.3368], ["O", 0.0788, 0.7783, 0.874], ["Be", 0.4005, 0.9481, 0.2996], ["O", 0.1021, 0.5721, 0.867], ["Be", 0.3857, 0.7582, 0.6877], ["O", 0.0944, 0.5952, 0.2774], ["O", 0.1596, 0.341, 0.834], ["O", 0.6683, 0.6224, 0.7372], ["Be", 0.8132, 0.7481, 0.5494], ["Be", 0.0545, 0.7002, 0.1975], ["Be", 0.6059, 0.3676, 0.2183], ["Be", 0.6386, 0.3867, 0.914], ["Be", 0.7561, 0.4088, 0.3187], ["O", 0.3084, 0.7087, 0.8019], ["Be", 0.8829, 0.7426, 0.1175], ["Be", 0.0446, 0.2684, 0.8418], ["O", 0.1698, 0.1626, 0.0781], ["O", 0.6944, 0.836, 0.8729], ["O", 0.0171, 0.57, 0.488], ["O", 0.8628, 0.0, 0.8577], ["Si", 0.949, 0.1692, 0.5945], ["Be", 0.1322, 0.478, 0.5427], ["O", 0.8907, 0.8423, 0.4745], ["O", 0.6505, 0.4231, 0.5603], ["Be", 0.3918, 0.6537, 0.1412], ["Si", 0.6153, 0.8355, 0.4406], ["Be", 0.2065, 0.0476, 0.992], ["Be", 0.9783, 0.0767, 0.8551], ["Be", 0.238, 0.172, 0.1981], ["Be", 0.462, 0.3723, 0.75], ["O", 0.482, 0.4272, 0.1867], ["Be", 0.1261, 0.0443, 0.7224], ["O", 0.6694, 0.7546, 0.5456], ["O", 0.4653, 0.0316, 0.7969], ["Be", 0.2627, 0.8334, 0.1176], ["Be", 0.8561, 0.0655, 0.1978], ["O", 0.2826, 0.9524, 0.3914], ["Be", 0.3795, 0.7332, 0.9296], ["Be", 0.6647, 0.9995, 0.0771], ["Be", 0.4852, 0.1626, 0.2264], ["O", 0.3638, 0.4578, 0.7993], ["Be", 0.347, 0.0848, 0.8157], ["O", 0.1413, 0.7644, 0.4514], ["O", 0.6214, 0.8883, 0.1333], ["Be", 0.5827, 0.698, 0.6574], ["O", 0.2711, 0.1875, 0.5012], ["O", 0.077, 0.944, 0.626], ["O", 0.3338, 0.0958, 0.9501], ["Be", 0.7214, 0.5347, 0.092], ["O", 0.2619, 0.0944, 0.7096], ["O", 0.633, 0.353, 0.3507], ["O", 0.8152, 0.4798, 0.6832], ["O", 0.8731, 0.2874, 0.6071], ["Be", 0.1162, 0.8952, 0.9291], ["Be", 0.2607, 0.0893, 0.4008], ["Be", 0.0327, 0.171, 0.0843], ["Be", 0.1675, 0.8628, 0.3491], ["O", 0.6516, 0.9789, 0.4727], ["O", 0.3144, 0.7101, 0.0477], ["Be", 0.2194, 0.647, 0.2571], ["Be", 0.1452, 0.8301, 0.5949], ["O", 0.9357, 0.7695, 0.2487], ["Be", 0.9177, 0.3967, 0.7026], ["O", 0.5206, 0.7007, 0.1419], ["Si", 0.0071, 0.6632, 0.9269], ["Be", 0.5412, 0.9583, 0.7145], ["Be", 0.8123, 0.6155, 0.7338], ["Be", 0.0461, 0.0955, 0.3192], ["O", 0.1022, 0.3737, 0.4496], ["Si", 0.3542, 0.1536, 0.6124], ["O", 0.5902, 0.4189, 0.7872], ["O", 0.6061, 0.2182, 0.1692], ["Be", 0.7311, 0.015, 0.5841], ["Be", 0.4648, 0.0062, 0.9321], ["Be", 0.5262, 0.0405, 0.4485], ["Be", 0.5559, 0.7931, 0.8593], ["O", 0.4986, 0.6539, 0.8794], ["O", 0.8731, 0.8407, 0.0216], ["O", 0.5154, 0.8191, 0.7183], ["Be", 0.3908, 0.5484, 0.5316], ["Be", 0.8682, 0.2764, 0.9219], ["Si", 0.6464, 0.756, 0.1832], ["O", 0.9762, 0.1902, 0.9559], ["Be", 0.4231, 0.4972, 0.2933], ["O", 0.731, 0.4421, 0.1868], ["Be", 0.3097, 0.2144, 0.0354], ["O", 0.0315, 0.1573, 0.4774], ["O", 0.4506, 0.6252, 0.6396], ["O", 0.5321, 0.3119, 0.981], ["Be", 0.9561, 0.9378, 0.5647], ["Be", 0.2216, 0.685, 0.5518], ["O", 0.8834, 0.6915, 0.6423], ["O", 0.6717, 0.7722, 0.3238], ["O", 0.5808, 0.0711, 0.9964], ["O", 0.1811, 0.7819, 0.2255], ["O", 0.108, 0.0174, 0.8665], ["Be", 0.8496, 0.9676, 0.9897], ["O", 0.4736, 0.8507, 0.4229], ["Be", 0.3638, 0.9013, 0.5011], ["O", 0.2541, 0.5543, 0.5333], ["O", 0.6755, 0.9932, 0.7014], ["Be", 0.7887, 0.4003, 0.5453], ["Be", 0.0043, 0.6192, 0.6211], ["O", 0.3674, 0.1933, 0.1666], ["O", 0.7517, 0.6773, 0.1242], ["O", 0.1775, 0.1541, 0.3157], ["O", 0.1225, 0.703, 0.6577], ["Be", 0.6718, 0.475, 0.6861], ["Be", 0.4011, 0.591, 0.7816], ["O", 0.9957, 0.6613, 0.0697], ["O", 0.8713, 0.6578, 0.871], ["O", 0.7355, 0.2684, 0.9534], ["O", 0.9749, 0.1357, 0.2031], ["O", 0.4576, 0.4878, 0.4273], ["O", 0.4357, 0.0397, 0.5578], ["O", 0.9351, 0.3542, 0.8331], ["Be", 0.7455, 0.947, 0.8058], ["O", 0.6754, 0.5128, 0.9666], ["Be", 0.4371, 0.374, 0.0676], ["Be", 0.073, 0.6495, 0.4003], ["Be", 0.6081, 0.5688, 0.8593], ["O", 0.0218, 0.1537, 0.7248], ["Be", 0.2791, 0.388, 0.8836], ["O", 0.8671, 0.0447, 0.5825], ["O", 0.7894, 0.0533, 0.0794]]}, "run_times": ["r²SCAN and HSE06 on the channel's crystal in our DFT code (8 atoms): 26 s on 16 vCPUs (Intel Xeon).", "melt, quench and vibrations of the glass with PET-MAD, 6 runs (145 atoms): 2,583 to 5,007 s each on 4 vCPUs (AMD EPYC).", "r²SCAN relaxation of the glass in our DFT code, 6 runs (145 atoms): 66 to 202 s each on 16 vCPUs (AMD EPYC).", "levels of the glass in our DFT code, once with HSE06 and twice with dielectric-dependent PBE0, 6 runs (145 atoms): 202 to 421 s each on 16 vCPUs (AMD EPYC, Intel Xeon).", "melt and quench of the insulator on the channel with PET-MAD, 10 runs (264 atoms): 854 to 2,635 s each on 16 vCPUs (AMD EPYC, Intel Xeon).", "r²SCAN relaxation of the stack in our DFT code, 10 runs (264 atoms): 91 to 209 s each on 16 vCPUs (AMD EPYC, Intel Xeon)."]}